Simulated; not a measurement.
{"formula": "RbKCl2F2", "space_group": "I4mm", "property": "orbital make-up of the electronic states", "method": {"name": "r²SCAN, with Löwdin's projections of the states", "program": "our DFT code", "known_error": "In our tests on 61 crystals, our DFT code and VASP agreed within 0.05 eV on a centre and 1 point on a share nine times in ten, but another choice of orbitals often changes a share by 10 to 60% of itself, and typically moves a centre by 0.1 eV, or by 0.3 for an early metal's d and 0.7 for a metal's p."}, "notes": ["Our DFT code projects the states on free atoms' orbitals, made orthogonal by Löwdin's method, and our own script averages over energy, so counts and shares are approximate.", "A shell's centre is the mean energy of the middle 80% of its filled states, over all its element's atoms, and its marks are the means around their 10% and 90% points. Its count includes its share of the bonds, so a formally empty shell has one too.", "What a shell has below the lowest energy that is counted, as in the 2s bands of N, O and F, is left out, so its count can be short.", "Energies are from the valence-band top, and states are counted down to −12 eV, or −17 for Rb 4p and K 3p. A shell may have gaps between its marks, so its centre is a mean and needn't be a level. Weight in a distant band can pull a mark far out, and the centre too.", "The shares of the highest filled and the lowest empty state are means over any states that are degenerate with them. Those within 0.3 eV can differ, since a flatter band nearby can outweigh that state.", "The rest of the states lies in shells that aren't named, such as most elements' outer s, or in no orbital, as between the atoms. Most metals' empty p shells aren't projected on, so their neighbours' counts and shares take in part of that weight.", "These states are calculated without spin–orbit coupling, which would split Rb 4p.", "The remaining notes are on the crystal's structure and ground state.", "The gap of a halide in r²SCAN is typically 25 to 35% too narrow, by our tests."], "structure": {"cell": {"a": 3.879, "c": 18.637}, "sites": [["Rb", "2a", 0, 0, 0], ["K", "2a", 0, 0, 0.3398], ["Cl", "2a", 0, 0, 0.6141], ["Cl", "2a", 0, 0, 0.7262], ["F", "2a", 0, 0, 0.478], ["F", "2a", 0, 0, 0.8504]], "relaxed_in": "r²SCAN", "starting_structure": "a calculated one from the Open Quantum Materials Database"}, "values": {"filled_shells": {"Rb 4p": {"electrons_per_atom": 6.0, "centre_eV": -7.71, "lower_mark_eV": -7.9, "upper_mark_eV": -7.4}, "K 3p": {"electrons_per_atom": 6.0, "centre_eV": -10.71, "lower_mark_eV": -10.8, "upper_mark_eV": -10.6}, "Cl 3p": {"electrons_per_atom": 4.9, "centre_eV": -2.15, "lower_mark_eV": -4.9, "upper_mark_eV": -0.2}, "F 2p": {"electrons_per_atom": 5.8, "centre_eV": -1.08, "lower_mark_eV": -1.8, "upper_mark_eV": -0.6}}, "shares_within_0.3_eV_of_the_valence_band_top_percent": {"Cl 3p": 86, "F 2p": 13}, "shares_within_0.3_eV_of_the_conduction_band_bottom_percent": {"Cl 3p": 81, "F 2p": 11, "the rest": 8}, "shares_of_the_highest_filled_state_percent": {"Cl 3p": 90, "F 2p": 10}, "shares_of_the_lowest_empty_state_percent": {"Cl 3p": 74, "F 2p": 9, "the rest": 18}}, "ground_state": {"method": "r²SCAN", "program": "our DFT code", "energy_above_hull_meV_per_atom": 5, "magnetic_order": "none"}, "notes_on_the_results": {"notes": ["The highest energy at which Rb 4p holds most of the states is −7.34 eV, and the next band begins 2.30 eV above that. The highest energy at which K 3p holds most of the states is −10.59 eV, and the next band begins 2.50 eV above that."]}, "run_times": {"this_property": ["Our DFT code, r²SCAN single point with density of states (6 atoms, 7×7×7 k-mesh, 15×15×15 k-mesh for the density of states): 15 s on 16 vCPUs (Intel Xeon)."]}}